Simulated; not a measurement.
{"formula": "Ni6Cu2N", "space_group": "Fm-3m", "property": "electric field gradients and quadrupole couplings", "method": {"name": "r²SCAN", "program": "our DFT code", "known_error": "In our tests on 74 crystals, 83 quadrupole couplings of various elements lay typically 10% from the measured ones, and within 25% four times in five, though small ones can be far off."}, "notes": ["The gradients are for atoms at rest. Vzz is the tensor's principal value of largest size. A coupling is the size of eQVzz/h, for the isotope's tabulated quadrupole moment Q (Stone, IAEA, INDC(NDS)-0833, 2021).", "The gradient at Ni is less sure than the known error says. In our repeats of gradients over 0.3 × 10²¹ V/m² that passed our other checks, our DFT code's and VASP's sizes differed by over a quarter at 17 of 48 sites of Ni and 12 of 44 of Ir, against 4% of all others."], "values": {"sites": {"Ni": {"Vzz_1e21_V_per_m2": 5.72, "asymmetry": 0.0, "Vzz_axis": "along ⟨100⟩ (towards a neighbouring N)", "isotope": "61Ni", "quadrupole_coupling_size_MHz": 22.4, "highest_NQR_line_MHz": 11.2}, "Cu": {"Vzz_1e21_V_per_m2": 0.0}, "N": {"Vzz_1e21_V_per_m2": 0.0}}}, "structure": {"cell": {"a": 7.17}, "sites": [["Ni", "24e", 0.2569, 0, 0], ["Cu", "8c", 0.25, 0.25, 0.25], ["N", "4a", 0, 0, 0]], "relaxed_in": "r²SCAN", "starting_structure": "a calculated one from the Alexandria database"}, "ground_state": {"method": "r²SCAN", "program": "our DFT code", "energy_above_hull_meV_per_atom": 18, "magnetic_order": "none"}, "notes_on_the_results": {"notes": ["Among the atoms of Ni, Vzz lies along 3 different directions.", "By Löwdin's projections, Ni's d orbitals hold 8.84 electrons, and dxy + dx²−y² − (dxz + dyz)/2 − dz² is +0.38, with z along the axis of Vzz. These counts move charge from anions to cations, so they compare only between sites with like neighbours, and to about 0.03 electron. A positive imbalance makes Vzz more positive, but uneven p orbitals, which aren't counted, often outweigh it."]}, "run_times": {"this_property": ["Our DFT code, r²SCAN single point with electric field gradients, 2 runs (9 atoms): 18 s (2,000 k-points) and 33 s (16×16×16 k-mesh) on 4 vCPUs (AMD EPYC).", "Our DFT code, r²SCAN single point (9 atoms, 1,024 k-points): 14 s on 4 vCPUs (AMD EPYC).", "Together these used 4.3 vCPU-minutes."]}}